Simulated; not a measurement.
{"formula": "CaLaGe", "space_group": "P-62m", "property": "Bader charges", "method": {"name": "r²SCAN, with Bader's analysis of the density", "program": "our DFT code", "known_error": "In our tests on over 100 crystals, our DFT code's and VASP's mean charges of an element differed by 0.01 e in the median, and by about 0.3 e at most, in perchlorates, where our DFT code's match a calculation with all the electrons."}, "notes": ["Sites are numbered by element in the order of the structure's list, and are given only where an element's atoms differ by 0.05 e or more.", "A Bader charge is not an oxidation state: in a salt it's usually smaller, and in an alloy it also counts how the atoms share the space.", "Our own script averages the atoms' charges, and gives any maximum of the density on a bond between two like atoms of a non-metal or metalloid to those atoms.", "Electrons between the atoms, as in an electride, count as an atom's unless the density has a maximum there.", "The remaining notes are on the crystal's structure and ground state.", "r²SCAN can give a metal moments that are too large, or that the real one lacks, and can choose the wrong order."], "values": {"mean_charges_e": {"Ca": 1.23, "La": 1.1, "Ge": -2.33}, "charges_of_unlike_sites_e": {"Ge1": -2.54, "Ge2": -2.23}, "mean_basin_volumes_Å3": {"Ca": 15.7, "La": 29.7, "Ge": 42.0}}, "structure": {"cell": {"a": 8.139, "c": 4.565}, "sites": [["Ca", "3f", 0.2592, 0, 0], ["La", "3g", 0.6027, 0, 0.5], ["Ge", "1b", 0, 0, 0.5], ["Ge", "2c", "1/3", "2/3", 0]], "relaxed_in": "r²SCAN", "starting_structure": "a calculated one from the Alexandria database"}, "ground_state": {"method": "r²SCAN", "program": "our DFT code", "energy_above_hull_meV_per_atom": 31, "magnetic_order": "ferromagnetic"}, "run_times": {"this_property": ["Our DFT code, r²SCAN single point with Bader charges (9 atoms, 396 k-points, spin-polarised): 1.9 min on 4 vCPUs (AMD EPYC)."]}}